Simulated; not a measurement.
{"material": "amorphous SiO₂/largely crystalline HfO₂ with an oxide layer of 75% Sc and 25% Sm", "family": "dipole layers between amorphous silica and largely crystalline hafnia", "design": {"dopant": "Sm", "codopant": "Sc", "share": 75}, "added_cations_1e14_per_cm2": {"Sc": 5.44, "Sm": 1.81}, "method": "Learned potentials made this structure. NEP89 quenched the two films, and PET-MAD relaxed them, and then, with every mass set to 25 u, melted the middle of the stack at 5000 K, held it at 3200 K for 4.5 ps, cooled it to 1400 K in 9 ps and then to 100 K, and relaxed it. r²SCAN in our DFT code at 500 eV (PAW, Γ point, dipole correction) then relaxed it for up to 12 steps, towards 0.12 eV/Å. Atoms tagged 0 stayed where the potentials put them, and those tagged 2 moved as one body. The undoped stacks' and crystalline oxides' values were calculated beforehand in our DFT code, with the same PAW files. A threshold shift is the vacuum step of a blank, which is the same stack with a layer of HfO₂, less this stack's. The learned potential is poor for open 4f shells, so it melted Y in place of Sm, and only the DFT relaxation tells the two apart. There Sm is trivalent, with its 4f electrons held in the core, so their levels are left out of the gap.", "check_against_measurements": {"summary": "This method missed its check against measured shifts twice. At first, against the stack with no layer, only three of La, Al, Y, Mg and Sc had the right sign, where four were asked. The blank was brought in after that, and Ti, Ta, Sr and three lanthanides were tried, the last with Y standing in for them in the melt. Differences between layers were then 0.32 V off (root mean square), where 0.25 was allowed and predicting no change gives 0.44. Against the blank, ten of the 11 shifts were too negative, and two of the three measured as positive weren't reproduced. The most negative shift was about twice the largest reported for it, and for the four new elements with negative measured shifts, differences were no better than predicting none. So the check supports a large change's direction, and not its size. Most measured doses are unknown, and two values are inferred from abstracts. The other elements, and the gap, thickness and energy, are unchecked.", "properties": {"threshold shift": {"bar": "missed, with differences between layers 0.32 V off, where 0.25 was allowed and predicting no change gives 0.44, and two of three measured positive shifts not reproduced", "least_change_taken_as_resolved": "0.75 V"}}}, "limits": "There is no silicon channel, gate metal or fixed charge, and the layer was put at the interface by hand. The potentials have no explicit long-range electrostatics. PET-MAD's energies favour large dipoles more than r²SCAN's do, so it probably exaggerates differences between layers. The slab's free faces can set its gap. The melt's height is fixed by an assumed volume for each oxide, which the added thickness mostly repeats.", "caution": "Some of these results are doubtful; see the notes after them.", "zero_of_the_shifts": "The blank only adds HfO₂ to HfO₂, which should shift nothing, yet its vacuum step lies 0.26 ± 0.05 V from that of the stack with no layer, for an unknown cause. So the zero of these shifts is unsure by about that much, and those from the blank were mostly more negative than the measured ones. This layer's mean shift is negative from the blank and positive from the stack with no layer, so the calculation doesn't show which way it moves a threshold.", "cells": 128, "threshold_shift_V": {"mean": -0.193, "standard_error": 0.064}, "added_thickness_angstrom": {"mean": 2.278, "standard_error": 0.022}, "slab_gap_r2SCAN_plus_HSE06_opening_eV": {"mean": 5.097, "standard_error": 0.048}, "energy_per_cation_from_crystalline_oxide_eV": {"mean": 0.087, "standard_error": 0.031}, "single_cells_shifts_V": [0.16, 1.07, -1.04, 0.08, -0.23, 1.39, -0.42, -1.17, -1.32, -0.66, -1.73, 0.58, -0.71, -1.62, 0.2, -0.29, -0.81, -0.16, 0.31, -0.94, -1.58, 0.77, -0.99, -0.22, 0.71, 0.7, -0.49, -0.45, -0.4, 0.36, -0.04, -2.1, -0.7, 0.08, 0.58, 0.74, -0.32, -0.85, 0.97, -0.7, 0.72, -0.85, 0.3, -0.17, -0.03, 0.57, -0.19, 1.05, 0.81, -0.24, -0.29, -2.27, -1.03, 0.65, -0.83, 0.6, -0.69, -0.67, -0.06, 0.16, -0.85, -0.35, 0.33, -0.54, -0.72, -0.42, -0.6, 0.45, 0.19, -1.57, -0.8, 0.12, 1.05, 0.41, 0.0, -1.66, 0.44, -0.29, -0.92, -0.06, 0.16, -0.38, 0.27, 0.04, -1.08, 0.19, -0.03, -0.4, -0.89, 0.13, 0.12, -0.02, 0.43, 0.1, -0.2, -1.94, 0.18, -0.27, -0.05, -0.77, -0.67, 1.01, 0.59, 0.25, 0.14, 0.56, -1.26, 0.78, -0.0, -0.44, 0.17, -0.05, -0.11, -0.13, -0.25, -0.22, 0.09, -0.06, 0.48, 0.61, 0.78, 0.16, 0.35, -0.09, -0.81, -0.77, -2.12, 0.16], "report": "Means over 128 cells, each ± its standard error. Learned potentials melted, quenched and relaxed them, and r²SCAN relaxed their middles further.\nThreshold shift from the blank: −0.19 ± 0.06 V. Single cells scatter by 0.73 V, with quartiles of −0.69, −0.08 and +0.28 V.\nThat is a dipole of −0.07 ± 0.02 D for each added cation, counted positive where the hafnia's side is positive.\nFrom the stack with no layer, the shift would be +0.07 ± 0.07 V. The check against measurements didn't settle which zero is better. The two zeros give opposite signs here.\nFormal ionic charges on the same atoms, with no electronic screening, would give −0.41 ± 0.30 V from the blank.\nIn 4 of the cells, HSE06 at fixed atoms moves the shift by −0.00 ± 0.04 V. That isn't included.\nMeasured with Sc alone, in other stacks: −0.05 V for a whole film of its oxide, with fixed charge taken out (Adachi et al., ECS Transactions 11(4), 157, 2007).\nNo measured shift was compared for Sm.\nSc: effective coordination number 4.8, with Sc–O bonds of 2.07 Å. Of its oxygens, 41% also bind Si and 61% Hf. Its depths have a standard deviation of 2.0 Å.\nSm: effective coordination number 5.4, with Sm–O bonds of 2.33 Å. Of its oxygens, 42% also bind Si and 59% Hf. Its depths have a standard deviation of 2.0 Å.\nAgainst the stack with no layer, Si–O–Si bridges change by −2.5 ± 0.2 a cell, and oxygens on just one Si by +5.2 ± 0.3. Against the blank, whose HfO₂ itself opens about two bridges, they change by −0.5 ± 0.2 and +1.1 ± 0.3.\nThickness added to the stack with no layer: +2.28 ± 0.02 Å. The melt was held 2.34 Å taller, by an assumed 32.3 Å³ for each added cation with its oxygen, so this thickness mostly repeats an input.\nGap of the whole slab: 5.10 ± 0.05 eV, against 5.09 in the blank. It is r²SCAN's mean of 4.01 eV, plus the 1.09 eV that HSE06 adds in 4 of the cells.\nIn r²SCAN the highest filled state lies 95% on O, with 31% in the two unmelted outer layers. In r²SCAN the lowest empty state lies 40% on Hf, 39% on O, 17% on Sc, with 50% in the two unmelted outer layers. A state's shares are as our DFT code divides it among the atoms, and another division would give other shares.\nEnergy to take in a cation from Sc₂O₃ (space group 206, relaxed in r²SCAN in VASP) and Sm₂O₃ (space group 206, relaxed in r²SCAN in VASP): +0.09 ± 0.03 eV. It includes what the fast quench leaves in the glass.\nThe learned potential is poor for open 4f shells, so it melted Y in place of Sm, and only the DFT relaxation tells the two apart. There Sm is trivalent, with its 4f electrons held in the core, so their levels are left out of the gap.\nr²SCAN's root mean square force on the melted atoms was 0.33 eV/Å before it relaxed them. The largest force left in a cell has a median of 0.10 eV/Å, and is at most 1.65.", "notes_on_the_results": {"known_limit": "Where our DFT code holds a lanthanide's 4f shell in the core, it uses pslibrary's PAW files with an added f projector. That projector was set by agreement with VASP, so a repeat in VASP isn't wholly independent. "}, "run_times": ["melt and quench of 2 cells with the learned potential PET-MAD, 64 runs (164 atoms): 2,531 to 5,647 s each on 4 vCPUs (AMD EPYC, Intel Xeon).", "r²SCAN relaxation in our DFT code, 128 runs (164 atoms): 131 to 772 s each on 16 vCPUs (AMD EPYC, Intel Xeon).", "HSE06 single point in our DFT code, 4 runs (164 atoms): 539 to 1,003 s each on 16 vCPUs (AMD EPYC, Intel Xeon)."]}